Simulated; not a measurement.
{"series": "Responses to fields and strains: AlN with 8 Ga on cation sites and 8 X on cation sites, in a cell of 48 formula units, stress-free", "what_changes": "the element X", "about": "These values are gathered from the members' own records, and the series may have further members that aren't given here. A pair of members is compared in the methods that have both. The methods disagree on it if two put it in opposite orders, each by more than any stated margin, and it's otherwise too close to tell if one is within that margin. Signs are counted likewise. A percentage is null where the mean size is within the margin. Agreement between methods doesn't show that they're right.", "quantities": [{"quantity": "the wurtzite phase's static permittivity along c", "methods_and_checks": ["DFT, for one domain at 0 K, from structures that the learned potential PET-MAD proposed. Each functional has its own relaxations. Against measurements, the static permittivity of stress-free cells in r²SCAN+rVV10 had errors of −35 to +15% (9 values) in AlN and its alloys."], "members": [{"member": "Y", "r²SCAN+rVV10": 11.47, "r²SCAN": 11.52, "PBEsol": 12.23, "LDA": 11.92, "HSE06": 11.38}, {"member": "La", "r²SCAN+rVV10": 13.53, "r²SCAN": 13.59, "PBEsol": 14.55, "LDA": 14.24, "HSE06": 13.23}, {"member": "Lu", "r²SCAN+rVV10": 10.75, "r²SCAN": 10.79, "PBEsol": 11.42, "LDA": 11.12, "HSE06": 10.74}, {"member": "Gd", "r²SCAN+rVV10": 11.58, "r²SCAN": 11.63, "PBEsol": 12.32, "LDA": 12.03, "HSE06": 11.47}], "agreement": {"margin": 0.05, "all methods": {"on_each_member's_sign": {"agree": 4, "disagree": 0}, "on_each_pair's_order": {"agree": 6, "disagree": 0}}, "r²SCAN against r²SCAN+rVV10": {"on_each_member's_sign": {"agree": 4, "disagree": 0}, "on_each_pair's_order": {"agree": 6, "disagree": 0}, "mean_difference": 0.05, "mean_absolute_difference_as_percent_of_the_mean_size": 0.4, "mean_absolute_difference_in_changes_between_members_as_percent_of_their_mean_size": 0.7}, "PBEsol against r²SCAN+rVV10": {"on_each_member's_sign": {"agree": 4, "disagree": 0}, "on_each_pair's_order": {"agree": 6, "disagree": 0}, "mean_difference": 0.798, "mean_absolute_difference_as_percent_of_the_mean_size": 6.7, "mean_absolute_difference_in_changes_between_members_as_percent_of_their_mean_size": 12.7}, "LDA against r²SCAN+rVV10": {"on_each_member's_sign": {"agree": 4, "disagree": 0}, "on_each_pair's_order": {"agree": 6, "disagree": 0}, "mean_difference": 0.495, "mean_absolute_difference_as_percent_of_the_mean_size": 4.2, "mean_absolute_difference_in_changes_between_members_as_percent_of_their_mean_size": 12.1}, "HSE06 against r²SCAN+rVV10": {"on_each_member's_sign": {"agree": 4, "disagree": 0}, "on_each_pair's_order": {"agree": 6, "disagree": 0}, "mean_difference": -0.127, "mean_absolute_difference_as_percent_of_the_mean_size": 1.1, "mean_absolute_difference_in_changes_between_members_as_percent_of_their_mean_size": 10.5}}}, {"quantity": "the wurtzite phase's e33, in C/m²", "methods_and_checks": ["DFT, for one domain at 0 K, from structures that the learned potential PET-MAD proposed. Each functional has its own relaxations. Against measurements, the constants e of stress-free cells in r²SCAN+rVV10 had errors of −13 to +24% (14 values) in AlN and its alloys."], "members": [{"member": "Y", "r²SCAN+rVV10": 1.67, "r²SCAN": 1.62, "PBEsol": 1.76, "LDA": 1.82, "HSE06": 1.7}, {"member": "La", "r²SCAN+rVV10": 1.17, "r²SCAN": 1.11, "PBEsol": 1.24, "LDA": 1.31, "HSE06": 1.15}, {"member": "Lu", "r²SCAN+rVV10": 1.69, "r²SCAN": 1.63, "PBEsol": 1.73, "LDA": 1.8, "HSE06": 1.71}, {"member": "Gd", "r²SCAN+rVV10": 1.49, "r²SCAN": 1.44, "PBEsol": 1.58, "LDA": 1.64, "HSE06": 1.51}], "agreement": {"margin": 0.015, "all methods": {"on_each_member's_sign": {"agree": 4, "disagree": 0}, "on_each_pair's_order": {"agree": 5, "disagree": 1}}, "r²SCAN against r²SCAN+rVV10": {"on_each_member's_sign": {"agree": 4, "disagree": 0}, "on_each_pair's_order": {"agree": 5, "disagree": 0, "too_close_to_tell": 1}, "mean_difference": -0.055, "mean_absolute_difference_as_percent_of_the_mean_size": 3.7, "mean_absolute_difference_in_changes_between_members_as_percent_of_their_mean_size": 2.3}, "PBEsol against r²SCAN+rVV10": {"on_each_member's_sign": {"agree": 4, "disagree": 0}, "on_each_pair's_order": {"agree": 5, "disagree": 1}, "mean_difference": 0.0725, "mean_absolute_difference_as_percent_of_the_mean_size": 4.8, "mean_absolute_difference_in_changes_between_members_as_percent_of_their_mean_size": 9.8}, "LDA against r²SCAN+rVV10": {"on_each_member's_sign": {"agree": 4, "disagree": 0}, "on_each_pair's_order": {"agree": 5, "disagree": 1}, "mean_difference": 0.138, "mean_absolute_difference_as_percent_of_the_mean_size": 9.1, "mean_absolute_difference_in_changes_between_members_as_percent_of_their_mean_size": 7.5}, "HSE06 against r²SCAN+rVV10": {"on_each_member's_sign": {"agree": 4, "disagree": 0}, "on_each_pair's_order": {"agree": 5, "disagree": 0, "too_close_to_tell": 1}, "mean_difference": 0.0125, "mean_absolute_difference_as_percent_of_the_mean_size": 1.5, "mean_absolute_difference_in_changes_between_members_as_percent_of_their_mean_size": 8.6}}}, {"quantity": "the wurtzite phase's d33 with its plane clamped, in pm/V", "methods_and_checks": ["DFT, for one domain at 0 K, from structures that the learned potential PET-MAD proposed. Each functional has its own relaxations. Against measurements, the constants d of stress-free cells in r²SCAN+rVV10 had errors of −22 to +28% (9 values) in AlN and its alloys."], "members": [{"member": "Y", "r²SCAN+rVV10": 5.67, "r²SCAN": 5.52, "PBEsol": 6.49, "LDA": 6.4, "HSE06": 5.83}, {"member": "La", "r²SCAN+rVV10": 3.79, "r²SCAN": 3.64, "PBEsol": 4.34, "LDA": 4.34, "HSE06": 3.75}, {"member": "Lu", "r²SCAN+rVV10": 5.72, "r²SCAN": 5.52, "PBEsol": 6.34, "LDA": 6.3, "HSE06": 5.86}, {"member": "Gd", "r²SCAN+rVV10": 4.92, "r²SCAN": 4.78, "PBEsol": 5.66, "LDA": 5.58, "HSE06": 5.03}], "agreement": {"margin": 0.05, "all methods": {"on_each_member's_sign": {"agree": 4, "disagree": 0}, "on_each_pair's_order": {"agree": 5, "disagree": 0, "too_close_to_tell": 1}}, "r²SCAN against r²SCAN+rVV10": {"on_each_member's_sign": {"agree": 4, "disagree": 0}, "on_each_pair's_order": {"agree": 5, "disagree": 0, "too_close_to_tell": 1}, "mean_difference": -0.16, "mean_absolute_difference_as_percent_of_the_mean_size": 3.2, "mean_absolute_difference_in_changes_between_members_as_percent_of_their_mean_size": 2.8}, "PBEsol against r²SCAN+rVV10": {"on_each_member's_sign": {"agree": 4, "disagree": 0}, "on_each_pair's_order": {"agree": 5, "disagree": 0, "too_close_to_tell": 1}, "mean_difference": 0.683, "mean_absolute_difference_as_percent_of_the_mean_size": 13.6, "mean_absolute_difference_in_changes_between_members_as_percent_of_their_mean_size": 14.2}, "LDA against r²SCAN+rVV10": {"on_each_member's_sign": {"agree": 4, "disagree": 0}, "on_each_pair's_order": {"agree": 5, "disagree": 0, "too_close_to_tell": 1}, "mean_difference": 0.63, "mean_absolute_difference_as_percent_of_the_mean_size": 12.5, "mean_absolute_difference_in_changes_between_members_as_percent_of_their_mean_size": 9.5}, "HSE06 against r²SCAN+rVV10": {"on_each_member's_sign": {"agree": 4, "disagree": 0}, "on_each_pair's_order": {"agree": 5, "disagree": 0, "too_close_to_tell": 1}, "mean_difference": 0.0925, "mean_absolute_difference_as_percent_of_the_mean_size": 2.2, "mean_absolute_difference_in_changes_between_members_as_percent_of_their_mean_size": 9.6}}}, {"quantity": "the wurtzite phase's thickness coupling kt², in %", "methods_and_checks": ["DFT, for one domain at 0 K, from structures that the learned potential PET-MAD proposed. Each functional has its own relaxations. Against measurements, the coupling of stress-free cells in r²SCAN+rVV10 had errors of −4 to +94% (7 values) in AlN and its alloys."], "members": [{"member": "Y", "r²SCAN+rVV10": 8.5, "r²SCAN": 8.1, "PBEsol": 9.5, "LDA": 9.9, "HSE06": 8.9}, {"member": "La", "r²SCAN+rVV10": 3.6, "r²SCAN": 3.3, "PBEsol": 4.0, "LDA": 4.3, "HSE06": 3.6}, {"member": "Lu", "r²SCAN+rVV10": 9.2, "r²SCAN": 8.6, "PBEsol": 9.8, "LDA": 10.3, "HSE06": 9.5}, {"member": "Gd", "r²SCAN+rVV10": 6.7, "r²SCAN": 6.3, "PBEsol": 7.6, "LDA": 7.9, "HSE06": 6.9}], "agreement": {"margin": 0.15, "all methods": {"on_each_member's_sign": {"agree": 4, "disagree": 0}, "on_each_pair's_order": {"agree": 6, "disagree": 0}}, "r²SCAN against r²SCAN+rVV10": {"on_each_member's_sign": {"agree": 4, "disagree": 0}, "on_each_pair's_order": {"agree": 6, "disagree": 0}, "mean_difference": -0.425, "mean_absolute_difference_as_percent_of_the_mean_size": 6.1, "mean_absolute_difference_in_changes_between_members_as_percent_of_their_mean_size": 4.8}, "PBEsol against r²SCAN+rVV10": {"on_each_member's_sign": {"agree": 4, "disagree": 0}, "on_each_pair's_order": {"agree": 6, "disagree": 0}, "mean_difference": 0.725, "mean_absolute_difference_as_percent_of_the_mean_size": 10.4, "mean_absolute_difference_in_changes_between_members_as_percent_of_their_mean_size": 11.3}, "LDA against r²SCAN+rVV10": {"on_each_member's_sign": {"agree": 4, "disagree": 0}, "on_each_pair's_order": {"agree": 6, "disagree": 0}, "mean_difference": 1.1, "mean_absolute_difference_as_percent_of_the_mean_size": 15.7, "mean_absolute_difference_in_changes_between_members_as_percent_of_their_mean_size": 11.8}, "HSE06 against r²SCAN+rVV10": {"on_each_member's_sign": {"agree": 4, "disagree": 0}, "on_each_pair's_order": {"agree": 6, "disagree": 0}, "mean_difference": 0.225, "mean_absolute_difference_as_percent_of_the_mean_size": 3.2, "mean_absolute_difference_in_changes_between_members_as_percent_of_their_mean_size": 7.0}}}, {"quantity": "the wurtzite phase's C33, in GPa", "methods_and_checks": ["DFT, for one domain at 0 K, from structures that the learned potential PET-MAD proposed. Each functional has its own relaxations. Against measurements, the stiffness of stress-free cells in r²SCAN+rVV10 had errors of −16 to +14% (19 values) in AlN and its alloys."], "members": [{"member": "Y", "r²SCAN+rVV10": 294.0, "r²SCAN": 293.0, "PBEsol": 271.0, "LDA": 284.0, "HSE06": 291.0}, {"member": "La", "r²SCAN+rVV10": 309.0, "r²SCAN": 306.0, "PBEsol": 286.0, "LDA": 302.0, "HSE06": 307.0}, {"member": "Lu", "r²SCAN+rVV10": 296.0, "r²SCAN": 295.0, "PBEsol": 274.0, "LDA": 287.0, "HSE06": 292.0}, {"member": "Gd", "r²SCAN+rVV10": 303.0, "r²SCAN": 301.0, "PBEsol": 279.0, "LDA": 294.0, "HSE06": 300.0}], "agreement": {"margin": 1.5, "all methods": {"on_each_member's_sign": {"agree": 4, "disagree": 0}, "on_each_pair's_order": {"agree": 5, "disagree": 0, "too_close_to_tell": 1}}, "r²SCAN against r²SCAN+rVV10": {"on_each_member's_sign": {"agree": 4, "disagree": 0}, "on_each_pair's_order": {"agree": 6, "disagree": 0}, "mean_difference": -1.75, "mean_absolute_difference_as_percent_of_the_mean_size": 0.6, "mean_absolute_difference_in_changes_between_members_as_percent_of_their_mean_size": 13.5}, "PBEsol against r²SCAN+rVV10": {"on_each_member's_sign": {"agree": 4, "disagree": 0}, "on_each_pair's_order": {"agree": 6, "disagree": 0}, "mean_difference": -23.0, "mean_absolute_difference_as_percent_of_the_mean_size": 7.7, "mean_absolute_difference_in_changes_between_members_as_percent_of_their_mean_size": 11.5}, "LDA against r²SCAN+rVV10": {"on_each_member's_sign": {"agree": 4, "disagree": 0}, "on_each_pair's_order": {"agree": 6, "disagree": 0}, "mean_difference": -8.75, "mean_absolute_difference_as_percent_of_the_mean_size": 2.9, "mean_absolute_difference_in_changes_between_members_as_percent_of_their_mean_size": 17.3}, "HSE06 against r²SCAN+rVV10": {"on_each_member's_sign": {"agree": 4, "disagree": 0}, "on_each_pair's_order": {"agree": 5, "disagree": 0, "too_close_to_tell": 1}, "mean_difference": -3.0, "mean_absolute_difference_as_percent_of_the_mean_size": 1.0, "mean_absolute_difference_in_changes_between_members_as_percent_of_their_mean_size": 11.5}}}]}